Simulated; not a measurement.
{"material": "Hf0.5Zr0.5O2 with Lu on 12.5% of the cation sites and Nb on 12.5% of the cation sites, stress-free", "series": ["Hf0.5Zr0.5O2 with 4 X on cation sites and 4 Nb on cation sites, in a cell of 32 formula units, stress-free: the element X changes", "Hf0.5Zr0.5O2 with n Lu on cation sites and n Nb on cation sites, in a cell of 32 formula units, stress-free: the number n changes", "Fluorite oxides with 4 Lu on cation sites and 4 Nb on cation sites, in a cell of 32 formula units, stress-free: the host changes"], "method": "Plane-wave PAW DFT in our DFT code, with static nuclei, in a neutral periodic cell of 32 formula units, Hf12Zr12Lu4Nb4O64. Structures were searched with the learned potential PET-MAD, which also proposed the steps, and relaxed on r²SCAN+rVV10's forces at the k-point (¼, ¼, ¼). Values in r²SCAN, PBEsol and LDA are each relaxed again in that functional, on its own lattice, and HSE06's are single points on the r²SCAN+rVV10 structures. Energies, gaps and charges are taken on four k-points that include Γ, after a search for lower electronic states, which also tries spin in the main method, and in the others if the gap is narrow. A gap is between the last filled and the first empty level there, a defect's included. The smooth cutoff is centred at 570 eV, or 510 eV in HSE06. The cell's edges are free and its angles held. The polar phase's long axis is a, its polar and spacer layers alternate along b, and its polar axis is c. Space groups are those of the pure oxides. The starting state was tested for a plateau by relaxing its atoms further, towards 0.001 eV/Å, and then its cell if they moved, and any fall of over 0.5 meV per formula unit was kept. The reversed states and any minimum on a route weren't tested so. The cations are in one fixed quasi-random arrangement. Coordinations are Hoppe's effective ones, with their weighted bond lengths. The dopants' and vacancies' sites aren't searched again in the reversed state, so it can differ in energy. Uniform reversal is a climbing elastic band on which the rows of anions along c are held in step, as is the ions' net shift along a and b. The atoms are otherwise free. A barrier is its top over the starting state. That top wasn't tested for a second unstable direction, so a lower way may lie beside it. The polarisation is half the charge that a reversal moves along c, by Berry phases. Those phases, and the images' and the reversed state's energies, are at (¼, ¼, ¼). The steepest slope is the field along c at which the band's own path would run downhill throughout. Nothing is relaxed in a field, so it only estimates the intrinsic coercive field. Real films switch by nuclei and moving walls, at lower fields. The free path holds no atoms, and its barrier depends on the cell's size. It was searched with PET-MAD, on which its way between the saddles rests. The other methods have only the saddle that is highest in the main one.", "known_errors": ["The checks against measurements give mean differences, for r²SCAN+rVV10 unless another method is named. Our marks were set beforehand. A value's is in brackets, and changes between compositions or stresses have to be within 50% of their size, with 80% going the right way.", "The polarisation by the tetragonal route, against spontaneous ones inferred from Y-doped HfO2 films: 12% off on 3 values (mark 20%). This met our marks.", "That polarisation, against √3 times the remanent one of (111) HfO2 films with Ce, Y or Zr: 2.1 times as large on 5 values (mark 20%); the changes are 46% off; 2 of 2 go the right way. This missed our marks. A remanent value counts only the part of a film that is polar and switches.", "The steepest slope of a uniform reversal's energy against its polarisation, on the route where it's least, against the coercive fields along c of (111) HfO2 films with Ce, Y or Zr: 7.7 times as large on 5 values (mark 50%). This missed our marks. Films switch by nuclei and moving walls.", "Barriers have no measured values. Other dopants weren't checked, nor the effects of vacancies or strain.", "VASP's r²SCAN+rVV10 differs by 4% on 22 barriers (of 74 meV per formula unit on average).", "In undoped crystals, on 24 barriers (of 106 meV per formula unit on average), the differences from the RPA are 5% for r²SCAN+rVV10, 7% for r²SCAN, 5% for PBEsol, 9% for LDA and 12% for HSE06.", "The free path is searched twice, the second time harder, and the lower sound one is kept. ", "Our DFT code warns that the Berry phases' mesh is coarse, but 2×2×4 k-points changed 15 polarisations by 0.3% at most.", "Another quasi-random arrangement of the dopants changed 48 uniform barriers by 11% on average, and 37 meV per formula unit at most."], "doubts": ["Some of these results are doubtful; see the notes after them."], "starting_state": {"r²SCAN+rVV10": {"a_b_c_A": [5.255, 5.041, 5.07], "volume_per_cation_site_A3": 33.58, "by_element": {"Lu": {"coordination": 6.7, "bond_A": 2.224, "bader_charge_e": 2.22}, "Hf": {"coordination": 6.7, "bond_A": 2.132, "bader_charge_e": 2.73}, "Zr": {"coordination": 6.7, "bond_A": 2.143, "bader_charge_e": 2.69}, "Nb": {"coordination": 6.3, "bond_A": 2.039, "bader_charge_e": 2.88}, "O": {"coordination": 3.3, "bond_A": 2.128, "bader_charge_e": -1.33}}, "mean_anion_shifts_from_fluorite_A": {"tetragonal_along_a": 0.358, "polar_along_c": 0.288, "antipolar_along_c": 0.282}}, "gap_eV": {"r²SCAN+rVV10": 3.37, "HSE06": 4.53}}, "uniform_reversal": {"by the tetragonal structure": {"motion": "The threefold oxygens go back through their fluorite sites, and the same layers end polar.", "barrier_meV_per_formula_unit": {"r²SCAN": 40.9, "PBEsol": 43.9, "LDA": 45.6, "HSE06": 38.2}, "polarisation_uC_per_cm2": {"r²SCAN+rVV10": 54.2, "r²SCAN": 51.6, "PBEsol": 54.7, "LDA": 57.2}, "steepest_slope_as_a_field_there_and_back_MV_per_cm": {"r²SCAN+rVV10": [10.7, 11.9], "r²SCAN": [9.6, 10.8], "PBEsol": [11.4, 12.0], "LDA": [11.8, 12.6]}, "reversed_state's_energy_meV_per_formula_unit": {"r²SCAN+rVV10": -2.9, "r²SCAN": -3.0, "PBEsol": -2.6, "LDA": -2.6}, "r²SCAN+rVV10": {"band": "It began as a straight one by the undistorted tetragonal structure, since a band by way of the relaxed tetragonal minimum was higher.", "anions'_mean_travel_against_the_cations_A": 0.575, "effective_charge_of_an_anion_over_that_travel_e": -1.98, "images": {"charge_switched_uC_per_cm2": [0.0, 7.4, 14.5, 22.1, 31.5, 41.5, 54.5, 67.8, 77.7, 86.7, 94.1, 101.1, 108.5], "energy_meV_per_formula_unit": [0.0, 6.6, 21.3, 36.6, 43.6, 38.2, 29.8, 38.6, 36.7, 20.2, 4.1, -2.9], "largest_force_left_eV_per_A": 0.04}}, "top": {"r²SCAN+rVV10": {"a_b_c_A": [5.237, 5.08, 5.075], "volume_per_cation_site_A3": 33.76, "by_element": {"Lu": {"coordination": 6.8, "bond_A": 2.238, "bader_charge_e": 2.23}, "Hf": {"coordination": 6.3, "bond_A": 2.121, "bader_charge_e": 2.73}, "Zr": {"coordination": 6.4, "bond_A": 2.14, "bader_charge_e": 2.7}, "Nb": {"coordination": 5.1, "bond_A": 1.975, "bader_charge_e": 2.86}, "O": {"coordination": 3.0, "bond_A": 2.116, "bader_charge_e": -1.34}}, "mean_anion_shifts_from_fluorite_A": {"tetragonal_along_a": 0.305, "polar_along_c": -0.114, "antipolar_along_c": -0.088}}, "gap_eV": {"r²SCAN+rVV10": 3.51, "HSE06": 4.71}}}, "with the layers changing roles": {"motion": "The spacer layers turn polar as the polar ones turn into spacers. Halfway is the Pbcn structure, or the tetragonal one where the antipolar shift vanishes.", "barrier_meV_per_formula_unit": {"r²SCAN+rVV10": 77.8, "r²SCAN": 48.8, "PBEsol": 76.6, "LDA": 126.0, "HSE06": 31.6}, "HSE06_along_the_band": {"about": "The r²SCAN+rVV10 top is image 4, where the start is 0. HSE06 was run on each inner image whose r²SCAN+rVV10 energy over the start is positive and exceeds 80% of HSE06's at that top, and its highest counts as its top. Its own path wasn't relaxed.", "energy_by_image_meV_per_formula_unit": {"2": 19.5, "3": 31.6, "4": 25.3, "5": 9.8, "6": -2.8, "7": 8.5, "8": 22.6, "9": 29.8, "10": 18.1}}, "another_way": "In r²SCAN+rVV10 this band keeps an antipolar shift halfway, as the Pbcn structure does. A second band to the same state, begun by the tetragonal structure, has a barrier of 43.7 meV per formula unit. So this route's other values aren't for the lowest way to that state.", "polarisation_uC_per_cm2": {"r²SCAN+rVV10": 53.8, "r²SCAN": 51.2, "PBEsol": 54.3, "LDA": 57.0}, "steepest_slope_as_a_field_there_and_back_MV_per_cm": {"r²SCAN+rVV10": [13.2, 13.7], "r²SCAN": [9.7, 11.2], "PBEsol": [12.7, 13.5], "LDA": [16.3, 18.1]}, "reversed_state's_energy_meV_per_formula_unit": {"r²SCAN+rVV10": -5.0, "r²SCAN": -5.2, "PBEsol": -4.6, "LDA": -4.3}, "antipolar_shift_near_halfway_A": {"r²SCAN+rVV10": 0.38, "r²SCAN": 0.39, "PBEsol": 0.39, "LDA": 0.37}, "r²SCAN+rVV10": {"anions'_mean_travel_against_the_cations_A": 0.574, "effective_charge_of_an_anion_over_that_travel_e": -1.97, "images": {"charge_switched_uC_per_cm2": [0.0, 10.4, 21.9, 33.2, 43.6, 49.1, 53.2, 57.5, 63.0, 73.6, 85.2, 97.2, 107.6], "energy_meV_per_formula_unit": [0.0, 11.7, 40.9, 68.0, 77.9, 74.0, 70.3, 73.2, 76.1, 67.0, 40.0, 7.7, -5.0], "largest_force_left_eV_per_A": 0.05}}, "top": {"r²SCAN+rVV10": {"a_b_c_A": [5.565, 5.014, 5.148], "volume_per_cation_site_A3": 35.91, "by_element": {"Lu": {"coordination": 5.8, "bond_A": 2.192, "bader_charge_e": 2.23}, "Hf": {"coordination": 5.7, "bond_A": 2.08, "bader_charge_e": 2.73}, "Zr": {"coordination": 5.7, "bond_A": 2.098, "bader_charge_e": 2.7}, "Nb": {"coordination": 5.4, "bond_A": 1.974, "bader_charge_e": 2.89}, "O": {"coordination": 2.8, "bond_A": 2.079, "bader_charge_e": -1.34}}, "mean_anion_shifts_from_fluorite_A": {"tetragonal_along_a": 0.5, "polar_along_c": 0.061, "antipolar_along_c": 0.318}}, "gap_eV": {"r²SCAN+rVV10": 3.86, "HSE06": 5.04}}}, "across the cation planes": {"motion": "The threefold oxygens go on through a plane of cations, by the Pbcm structure. That moves charge the opposite way to the other two routes.", "barrier_meV_per_formula_unit": {"r²SCAN+rVV10": 134.1, "r²SCAN": 145.9, "PBEsol": 137.3, "LDA": 136.2, "HSE06": 162.4}, "polarisation_uC_per_cm2": {"r²SCAN+rVV10": 66.7, "r²SCAN": 68.4, "PBEsol": 66.4, "LDA": 65.9}, "steepest_slope_as_a_field_there_and_back_MV_per_cm": {"r²SCAN+rVV10": [15.3, 15.6], "r²SCAN": [16.2, 16.4], "PBEsol": [16.1, 16.6], "LDA": [16.5, 17.2]}, "reversed_state's_energy_meV_per_formula_unit": {"r²SCAN+rVV10": 0.1, "r²SCAN": 0.3, "PBEsol": 0.2, "LDA": -0.1}, "r²SCAN+rVV10": {"anions'_mean_travel_against_the_cations_A": 0.692, "effective_charge_of_an_anion_over_that_travel_e": -2.02, "images": {"charge_switched_uC_per_cm2": [0.0, 8.4, 19.4, 33.2, 48.8, 65.9, 84.3, 100.2, 113.7, 124.8, 133.3], "energy_meV_per_formula_unit": [0.0, 8.6, 37.5, 81.4, 120.1, 134.0, 118.9, 80.8, 37.5, 8.3, 0.1], "largest_force_left_eV_per_A": 0.06}}, "top": {"r²SCAN+rVV10": {"a_b_c_A": [5.272, 4.984, 5.0], "volume_per_cation_site_A3": 32.85, "by_element": {"Lu": {"coordination": 6.5, "bond_A": 2.231, "bader_charge_e": 2.21}, "Hf": {"coordination": 6.3, "bond_A": 2.12, "bader_charge_e": 2.72}, "Zr": {"coordination": 6.1, "bond_A": 2.126, "bader_charge_e": 2.67}, "Nb": {"coordination": 5.8, "bond_A": 2.009, "bader_charge_e": 2.85}, "O": {"coordination": 3.0, "bond_A": 2.101, "bader_charge_e": -1.33}}, "mean_anion_shifts_from_fluorite_A": {"tetragonal_along_a": 0.368, "polar_along_c": 0.62, "antipolar_along_c": 0.619}}, "gap_eV": {"r²SCAN+rVV10": 3.43, "HSE06": 4.54}}}}, "easiest_uniform_route": {"r²SCAN+rVV10": "with the layers changing roles or by the tetragonal structure (within 2 meV)", "note": "r²SCAN+rVV10 counts the second band with the layers changing roles. The other methods have only the first bands."}, "lowest_free_path_found": {"search": "PET-MAD relaxed 14 paths, towards 3 reversed states. The one that was kept, by its r²SCAN+rVV10 top, began as the route by the tetragonal structure, taken as a moving front. It has 2 high summits in PET-MAD, of which r²SCAN+rVV10 refined 2. No path began from the second, lower band with the layers changing roles, which might have led to a lower one.", "barrier_meV_per_formula_unit": {"r²SCAN+rVV10": 33.6, "r²SCAN": 29.1, "PBEsol": 33.6, "LDA": 35.9, "HSE06": 23.6}, "r²SCAN+rVV10": {"barrier_eV_per_cell": 1.08, "barrier_over_the_lowest_uniform_one": 0.77, "rows_of_oxygen_at_the_top": {"under a fifth of the way": 2, "on their way": 6, "over four fifths of the way": 0}}, "top": {"r²SCAN+rVV10": {"a_b_c_A": [5.25, 5.078, 5.082], "volume_per_cation_site_A3": 33.87, "by_element": {"Lu": {"coordination": 7.1, "bond_A": 2.254, "bader_charge_e": 2.24}, "Hf": {"coordination": 6.4, "bond_A": 2.126, "bader_charge_e": 2.73}, "Zr": {"coordination": 6.4, "bond_A": 2.136, "bader_charge_e": 2.69}, "Nb": {"coordination": 4.9, "bond_A": 1.956, "bader_charge_e": 2.86}, "O": {"coordination": 3.1, "bond_A": 2.115, "bader_charge_e": -1.34}}, "mean_anion_shifts_from_fluorite_A": {"tetragonal_along_a": 0.315, "polar_along_c": 0.13, "antipolar_along_c": 0.113}}, "gap_eV": {"r²SCAN+rVV10": 3.6, "HSE06": 4.75}}}, "changes": {"from": "Hf0.5Zr0.5O2, stress-free", "the barrier to uniform reversal by the tetragonal structure, in meV per formula unit": {"r²SCAN+rVV10": -18.0, "r²SCAN": -20.2, "PBEsol": -15.3, "LDA": -11.3, "HSE06": -21.2, "methods_agree_on_the_sign": "yes"}, "the barrier to uniform reversal with the layers changing roles, in meV per formula unit": {"r²SCAN+rVV10": -20.5, "r²SCAN": -21.3, "PBEsol": -20.7, "LDA": -18.7, "methods_agree_on_the_sign": "yes"}, "the barrier to uniform reversal across the cation planes, in meV per formula unit": {"r²SCAN+rVV10": -14.1, "r²SCAN": -15.9, "PBEsol": -15.1, "LDA": -12.1, "HSE06": -19.1, "methods_agree_on_the_sign": "yes"}, "the barrier on the lowest free path found, in meV per formula unit": {"methods_agree_on_the_sign": "yes", "note": "The two paths lead to different reversed states, by different routes, which the methods can rank differently."}, "the polarisation that reverses by the tetragonal structure, in μC/cm²": {"r²SCAN+rVV10": 0.4, "r²SCAN": -0.4, "PBEsol": 0.2, "LDA": 0.5, "methods_agree_on_the_sign": "no"}, "the polarisation that reverses across the cation planes, in μC/cm²": {"r²SCAN+rVV10": -0.6, "r²SCAN": -0.1, "PBEsol": -0.6, "LDA": -0.8, "methods_agree_on_the_sign": "too close to tell"}}, "r²SCAN+rVV10_structure_at_the_top_by_the_tetragonal_structure": {"cell_A": [[10.474, 0.0, 0.0], [0.0, 10.16, 0.0], [0.0, 0.0, 10.151]], "fractional_positions": {"Lu": "0.9955 0.0003 0.0263; 0.5020 0.2484 0.2731; 0.5019 0.5032 0.5279; 0.7480 0.7517 0.0208", "Hf": "0.9896 0.0055 0.5250; 0.0105 0.2457 0.7790; 0.9983 0.5058 0.5255; 0.0057 0.7535 0.2733; 0.2430 0.2443 0.5287; 0.2390 0.7548 0.5257; 0.5023 0.2457 0.7720; 0.4948 0.5011 0.0274; 0.5079 0.7522 0.2760; 0.7595 0.0068 0.7816; 0.7420 0.2457 0.0303; 0.7393 0.2384 0.5305", "Zr": "0.0010 0.2455 0.2749; 0.9973 0.4976 0.0277; 0.0088 0.7458 0.7786; 0.2571 0.0012 0.2720; 0.2516 0.0027 0.7756; 0.2448 0.2423 0.0273; 0.2580 0.4997 0.7758; 0.2474 0.7428 0.0298; 0.4983 0.0031 0.0248; 0.4944 0.0024 0.5224; 0.7573 0.0015 0.2733; 0.7453 0.7518 0.5237", "Nb": "0.2645 0.5033 0.2860; 0.5040 0.7472 0.7797; 0.7584 0.5071 0.2782; 0.7630 0.4986 0.7726", "O": "0.1446 0.1153 0.1512; 0.1010 0.1278 0.4026; 0.1431 0.1165 0.6463; 0.1120 0.1218 0.8945; 0.0838 0.3511 0.1259; 0.1680 0.3748 0.3812; 0.0900 0.3625 0.6305; 0.1627 0.3639 0.8825; 0.1605 0.6023 0.1527; 0.1021 0.6232 0.3981; 0.1525 0.6174 0.6475; 0.1032 0.6183 0.9036; 0.1040 0.8519 0.1362; 0.1544 0.8721 0.3865; 0.0845 0.8630 0.6315; 0.1609 0.8610 0.8823; 0.3906 0.1288 0.1431; 0.3503 0.1296 0.4020; 0.3939 0.1350 0.6477; 0.3580 0.1218 0.8982; 0.3318 0.3959 0.1345; 0.4069 0.4024 0.3727; 0.3423 0.3838 0.6356; 0.4139 0.3800 0.8870; 0.4052 0.6331 0.1499; 0.3457 0.6393 0.3936; 0.4021 0.6445 0.6564; 0.3539 0.6248 0.9007; 0.3482 0.8853 0.1303; 0.4074 0.8853 0.3811; 0.3332 0.8956 0.6260; 0.4089 0.8728 0.8777; 0.6447 0.1074 0.1422; 0.6083 0.1282 0.4069; 0.6430 0.1033 0.6490; 0.6074 0.1330 0.8991; 0.5877 0.3531 0.1149; 0.6732 0.3786 0.3825; 0.5982 0.3490 0.6346; 0.6711 0.3817 0.8801; 0.6543 0.6000 0.1503; 0.6096 0.6301 0.3949; 0.6616 0.6099 0.6557; 0.5941 0.6286 0.8956; 0.5944 0.8596 0.1332; 0.6535 0.8753 0.3886; 0.5762 0.8417 0.6287; 0.6471 0.8761 0.8745; 0.8851 0.1421 0.1511; 0.8544 0.1268 0.4021; 0.8939 0.1426 0.6477; 0.8566 0.1351 0.8982; 0.8323 0.3932 0.1396; 0.9178 0.3900 0.3823; 0.8393 0.3967 0.6335; 0.9140 0.3837 0.8818; 0.9063 0.6266 0.1538; 0.8496 0.6242 0.3975; 0.9036 0.6404 0.6419; 0.8513 0.6171 0.8894; 0.8533 0.8835 0.1454; 0.9059 0.8769 0.3904; 0.8294 0.9018 0.6242; 0.8998 0.8774 0.8756"}}, "notes_on_the_results": {"doubts": ["In LDA the band with the layers changing roles turns sharply at its highest image, which thus wasn't climbing when the band ended. So that barrier is only that image's height, and may be no saddle's."]}, "run_times": ["tighter r²SCAN+rVV10 relaxations of the phases in our DFT code, 14 runs (96 atoms): 55 to 162 s each on 8 vCPUs (AMD EPYC, Intel Xeon).", "one route's r²SCAN+rVV10 relaxations and elastic bands in our DFT code, with starts and steps from PET-MAD, 5 runs (96 atoms): 617 to 1,248 s each on 8 vCPUs (AMD EPYC).", "a search for paths with PET-MAD, and its r²SCAN+rVV10 saddles in our DFT code, 2 runs (96 atoms): 1,181 to 1,722 s each on 16 vCPUs (AMD EPYC).", "r²SCAN+rVV10 single points in our DFT code, with a search for lower electronic states and Bader charges (96 atoms): 1,014 s on 16 vCPUs (AMD EPYC).", "the phases, bands and saddle relaxed again in r²SCAN, in our DFT code, with steps from PET-MAD (96 atoms): 2,008 s on 8 vCPUs (AMD EPYC).", "tighter r²SCAN relaxations of the phases in our DFT code (96 atoms): 555 s on 8 vCPUs (Intel Xeon).", "r²SCAN single points in our DFT code, with a search for lower electronic states (96 atoms): 531 s on 16 vCPUs (AMD EPYC).", "the phases, bands and saddle relaxed again in PBEsol, in our DFT code, with steps from PET-MAD (96 atoms): 1,544 s on 8 vCPUs (AMD EPYC).", "tighter PBEsol relaxations of the phases in our DFT code (96 atoms): 796 s on 8 vCPUs (Intel Xeon).", "PBEsol single points in our DFT code, with a search for lower electronic states (96 atoms): 121 s on 16 vCPUs (AMD EPYC).", "the phases, bands and saddle relaxed again in LDA, in our DFT code, with steps from PET-MAD (96 atoms): 1,876 s on 8 vCPUs (AMD EPYC).", "tighter LDA relaxations of the phases in our DFT code (96 atoms): 133 s on 8 vCPUs (AMD EPYC).", "LDA single points in our DFT code, with a search for lower electronic states (96 atoms): 119 s on 16 vCPUs (AMD EPYC).", "HSE06 single points in our DFT code, with a search for lower electronic states (96 atoms): 89 s on one H200.", "r²SCAN+rVV10 single points in our DFT code, with a search for lower electronic states and Berry phases (96 atoms): 1,461 s on 16 vCPUs (AMD EPYC).", "r²SCAN single points in our DFT code, with a search for lower electronic states and Berry phases (96 atoms): 1,385 s on 16 vCPUs (AMD EPYC).", "PBEsol single points in our DFT code, with a search for lower electronic states and Berry phases (96 atoms): 517 s on 16 vCPUs (AMD EPYC).", "LDA single points in our DFT code, with a search for lower electronic states and Berry phases (96 atoms): 760 s on 16 vCPUs (Intel Xeon).", "r²SCAN+rVV10 single points in our DFT code, with a search for lower electronic states, 3 runs (96 atoms): 85 to 192 s each on 16 vCPUs (AMD EPYC).", "HSE06 single points in our DFT code, with a search for lower electronic states (96 atoms): 82 s on one H100."]}